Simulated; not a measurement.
{"series": "Added Cl atoms in amorphous In–Zn oxide (In:Zn = 2:1)", "what_changes": "the site", "about": "These values are gathered from the members' own records, and the series may have further members that aren't given here. A pair of members is compared in the methods that have both. The methods disagree on it if two put it in opposite orders, each by more than any stated margin, and it's otherwise too close to tell if one is within that margin. Signs are counted likewise. A percentage is null where the mean size is within the margin. Agreement between methods doesn't show that they're right.", "quantities": [{"quantity": "the formation energy at charge −1, in eV", "methods_and_checks": ["Plane-wave PAW DFT in our DFT code, in periodic amorphous cells of about 72 metal atoms that a learned potential quenched and r²SCAN relaxed. r²SCAN found the structures, and the hybrids are single points there. DD-PBE0 has 1/ε∞ of exact exchange, and HISS is a double range-separated hybrid. Each site is an O that was chosen at random, apart from its cell's others. \"HSE06, relaxed\" is no single point, but has each structure converged again in HSE06. At each charge DFT relaxed starting structures about the site. Where a first round of those gave a form of the wanted sort, with an even number of electrons, a learned potential proposed more. The lowest form of that sort was taken, which needn't be the lowest in the cell. Where hops were searched, it then settled, step by step, into any lower minimum that it reaches with its charge kept, either over less than 0.2 eV or, if that minimum is no hop away, by a way no higher than its lowest hop. The film wasn't annealed about it. Only the ion Cl⁻ was searched, between the film's atoms or in the place of an O that it pushes out. The first starts lay within about 3.5 Å of the chosen O, and were followed wherever they relaxed to. A formation energy has the Fermi level at the same method's conduction edge, counts Cl from ½Cl₂ at rest, and has Kumagai and Oba's correction for a charge's images. A site that has no such form, as one that traps nothing, has no value. At 30 sites of ten such defects in three compositions, r²SCAN's search was repeated with up to twice the starts and other random shakes. Of their 55 forms, 51 kept their energy within 0.05 eV. The other four differed by 0.3 to 0.5 eV (20 to 35% of r²SCAN's mean gap), two each way, so a search can miss a lower form. In cells four times as large, relaxed again in r²SCAN at the lower cutoff and with no new search, 55 formation energies moved by 0.13 eV, and 39 levels by 0.12 (root mean squares; both about 9% of that gap). Those of charged added O, of two holes and of two trapped electrons moved by up to 0.5. At the same structures, 16 r²SCAN levels differed in VASP by 0.04 eV, and 47 formation energies by 0.08 (root mean squares; 3 and 6% of that gap). No energy or level of this defect in an amorphous film was compared with a measurement, so those and their trends with composition are unchecked. In crystals, the enthalpies of making ZnCl₂, GaCl₃ and InCl₃ from their metals' oxides and Cl₂, with O₂ given off, were compared with measured ones, at 298 K and with r²SCAN's harmonic modes. HSE06's were 0.06 eV off for each Cl (a root mean square; 25% of these small enthalpies), within our bar of 0.2 eV, r²SCAN's 28%, DD-PBE0's 24% and HISS's 9%. HSE06's changes between metals were off by 12% of the measured changes, within our bar of 50%. None has dispersion, which would lower these open crystals, so errors may cancel there. HSE06's gap of amorphous InGaZnO₄ is 21% under measured ones, and DD-PBE0's and HISS's are 8 to 9% over."], "members": [{"member": "cell 1, site 108", "note": "Its own metals are InZn2. A form of it settled lower while its hops were searched.", "r²SCAN": -0.53, "HSE06": -0.24, "DD-PBE0": -0.54, "HISS": -0.75, "HSE06, relaxed": -0.33}, {"member": "cell 2, site 93", "note": "Its own metals are In2Zn. A form of it settled lower while its hops were searched.", "r²SCAN": -0.59, "HSE06": -0.38, "DD-PBE0": -0.69, "HISS": -0.95, "HSE06, relaxed": -0.35}, {"member": "cell 3, site 109", "note": "Its own metals are In2Zn.", "r²SCAN": -1.19, "HSE06": -0.98, "DD-PBE0": -1.29, "HISS": -1.52, "HSE06, relaxed": -1.02}, {"member": "cell 4, site 82", "note": "Its own metals are In4.", "r²SCAN": -0.85, "HSE06": -0.69, "DD-PBE0": -0.99, "HISS": -1.34, "HSE06, relaxed": -0.72}, {"member": "cell 5, site 156", "note": "Its own metals are InZn. A form of it settled lower while its hops were searched.", "r²SCAN": -0.52, "HSE06": -0.4, "DD-PBE0": -0.7, "HISS": -1.21, "HSE06, relaxed": -0.45}, {"member": "cell 6, site 77", "note": "Its own metals are InZn.", "r²SCAN": -0.37, "HSE06": -0.2, "DD-PBE0": -0.5, "HISS": -0.76, "HSE06, relaxed": -0.23}, {"member": "cell 7, site 147", "note": "Its own metals are In2Zn. A form of it settled lower while its hops were searched.", "r²SCAN": -0.69, "HSE06": -0.34, "DD-PBE0": -0.65, "HISS": -0.93, "HSE06, relaxed": -0.39}, {"member": "cell 8, site 105", "note": "Its own metals are In2Zn.", "r²SCAN": -0.75, "HSE06": -0.56, "DD-PBE0": -0.87, "HISS": -1.13, "HSE06, relaxed": -0.6}], "agreement": {"margin": 0.05, "all methods": {"on_each_member's_sign": {"agree": 8, "disagree": 0}, "on_each_pair's_order": {"agree": 21, "disagree": 3, "too_close_to_tell": 4}}, "HSE06 against r²SCAN": {"on_each_member's_sign": {"agree": 8, "disagree": 0}, "on_each_pair's_order": {"agree": 23, "disagree": 1, "too_close_to_tell": 4}, "mean_difference": 0.212, "mean_absolute_difference_as_percent_of_the_mean_size": 31.0, "mean_absolute_difference_in_changes_between_members_as_percent_of_their_mean_size": 29.4}, "DD-PBE0 against r²SCAN": {"on_each_member's_sign": {"agree": 8, "disagree": 0}, "on_each_pair's_order": {"agree": 23, "disagree": 0, "too_close_to_tell": 5}, "mean_difference": -0.0925, "mean_absolute_difference_as_percent_of_the_mean_size": 14.9, "mean_absolute_difference_in_changes_between_members_as_percent_of_their_mean_size": 28.2}, "HISS against r²SCAN": {"on_each_member's_sign": {"agree": 8, "disagree": 0}, "on_each_pair's_order": {"agree": 22, "disagree": 3, "too_close_to_tell": 3}, "mean_difference": -0.388, "mean_absolute_difference_as_percent_of_the_mean_size": 56.5, "mean_absolute_difference_in_changes_between_members_as_percent_of_their_mean_size": 58.2}, "HSE06, relaxed against r²SCAN": {"on_each_member's_sign": {"agree": 8, "disagree": 0}, "on_each_pair's_order": {"agree": 23, "disagree": 2, "too_close_to_tell": 3}, "mean_difference": 0.175, "mean_absolute_difference_as_percent_of_the_mean_size": 25.5, "mean_absolute_difference_in_changes_between_members_as_percent_of_their_mean_size": 29.0}}}, {"quantity": "the barrier of the lowest hop found at charge −1 (Cl moves to another place), in eV", "methods_and_checks": ["Plane-wave PAW DFT in our DFT code, in periodic amorphous cells of about 72 metal atoms that a learned potential quenched and r²SCAN relaxed. r²SCAN found the structures, and the hybrids are single points there. DD-PBE0 has 1/ε∞ of exact exchange, and HISS is a double range-separated hybrid. Each site is an O that was chosen at random, apart from its cell's others. \"HSE06, relaxed\" is no single point, but has each structure converged again in HSE06. At each charge DFT relaxed starting structures about the site. Where a first round of those gave a form of the wanted sort, with an even number of electrons, a learned potential proposed more. The lowest form of that sort was taken, which needn't be the lowest in the cell. Where hops were searched, it then settled, step by step, into any lower minimum that it reaches with its charge kept, either over less than 0.2 eV or, if that minimum is no hop away, by a way no higher than its lowest hop. The film wasn't annealed about it. Only the ion Cl⁻ was searched, between the film's atoms or in the place of an O that it pushes out. The first starts lay within about 3.5 Å of the chosen O, and were followed wherever they relaxed to. A hop moves the defect by over 1.5 Å, or changes which anions are bonded to each other. It keeps its charge all the way, and in r²SCAN has a barrier back of at least 0.15 eV. Ways on which the charge leaves for a band weren't aimed at, and don't count. A move of under 2.5 Å counts only if the ion both loses a metal and gains one. Changing places with an O was hardly searched. A hop may only cross the void that it's in, and leaving that can take several times as much, so the lowest doesn't show how mobile it is. A hop's barrier is r²SCAN's highest saddle over the start, with no zero-point energy or correction for images. Where it has several, those within 0.1 eV of that one were tested too, and some lower ones, as where its prefactor is large. Its rate adds the waiting time over any of them that lengthens the wait by a quarter or more in some method. An untested one may still be the slowest. A rate is along that one way, and counts no time in any minimum but the start. A hop's end may fall further. A single hop may be undone, so these aren't the activation energies of diffusion. A hop is a site's lowest of its sort in r²SCAN, even where the defect would sooner ionise. A site has no value where none of that sort was converged, and may have none where its search suggests a lower one, so those that have one needn't be typical. Nor has it one in a method in which the hop is shallow, with a filled level at its start or a counted saddle over the conduction edge or within 0.3 eV of it. Of a site's hops that end with the same sort of bonds among anions, only the lowest counts, and none does where a lower way was left unjoined. At 14 sites of seven such defects in two compositions, r²SCAN's search was repeated with about twice the starts and paths. Two, of F and Cl in an O's place, found lower starts and hadn't ended. Of the others' 14 lowest barriers, eight stayed within 0.05 eV, and six fell, by 3 to 23%, so a lower hop is often missed. Converged again in cells four times as large, in r²SCAN at the lower cutoff, 13 barriers moved by 0.06 eV (root mean square; 4% of their mean), and one of them by about 20%. Another, which moves 26 atoms, didn't converge there. At the same structures, 94 r²SCAN barriers, none of them O₂'s, differed in VASP by 0.05 eV (root mean square; 4% of their mean), and the oxide ion's by 9%. Against the RPA at the same structures, 131 barriers of F, Cl, N₂ and the oxide ion differed by 8% in r²SCAN, 4% in HSE06, 5% in DD-PBE0 and 14% in HISS (root mean squares, over their mean of 1.3 eV). These defects' prefactors weren't tested, and nor was the harmonic approximation. We know of no measured barrier or rate that is surely this defect's, so these values are unchecked."], "members": [{"member": "cell 1, site 108", "note": "Its own metals are InZn2. It starts from a lower form than the first search's, into which it settled.", "r²SCAN": 2.09, "HSE06": 1.97, "DD-PBE0": 1.98, "HISS": 1.85, "HSE06, relaxed": 2.01}, {"member": "cell 2, site 93", "note": "Its own metals are In2Zn. It starts from a lower form than the first search's, into which it settled.", "r²SCAN": 0.38, "HSE06": 0.27, "DD-PBE0": 0.27, "HISS": 0.12, "HSE06, relaxed": 0.27}, {"member": "cell 3, site 109", "note": "Its own metals are In2Zn.", "r²SCAN": 2.43, "HSE06": 2.38, "DD-PBE0": 2.39, "HISS": 2.3, "HSE06, relaxed": 2.36}, {"member": "cell 5, site 156", "note": "Its own metals are InZn.", "r²SCAN": 0.84, "HSE06": 0.82, "DD-PBE0": 0.81, "HISS": 0.84, "HSE06, relaxed": 0.82}, {"member": "cell 6, site 77", "note": "Its own metals are InZn.", "r²SCAN": 1.01, "HSE06": 1.08, "DD-PBE0": 1.08, "HISS": 1.16, "HSE06, relaxed": 1.07}, {"member": "cell 7, site 147", "note": "Its own metals are In2Zn. It starts from a lower form than the first search's, into which it settled.", "r²SCAN": 0.98, "HSE06": 0.78, "DD-PBE0": 0.79, "HISS": 0.57, "HSE06, relaxed": 0.78}, {"member": "cell 8, site 105", "note": "Its own metals are In2Zn.", "r²SCAN": 2.4, "HSE06": 2.36, "DD-PBE0": 2.36, "HISS": 2.39, "HSE06, relaxed": 2.35}], "agreement": {"margin": 0.05, "all methods": {"on_each_member's_sign": {"agree": 7, "disagree": 0}, "on_each_pair's_order": {"agree": 18, "disagree": 1, "too_close_to_tell": 2}}, "HSE06 against r²SCAN": {"on_each_member's_sign": {"agree": 7, "disagree": 0}, "on_each_pair's_order": {"agree": 18, "disagree": 0, "too_close_to_tell": 3}, "mean_difference": -0.0671, "mean_absolute_difference_as_percent_of_the_mean_size": 6.0, "mean_absolute_difference_in_changes_between_members_as_percent_of_their_mean_size": 10.4}, "DD-PBE0 against r²SCAN": {"on_each_member's_sign": {"agree": 7, "disagree": 0}, "on_each_pair's_order": {"agree": 18, "disagree": 0, "too_close_to_tell": 3}, "mean_difference": -0.0643, "mean_absolute_difference_as_percent_of_the_mean_size": 5.8, "mean_absolute_difference_in_changes_between_members_as_percent_of_their_mean_size": 9.7}, "HISS against r²SCAN": {"on_each_member's_sign": {"agree": 7, "disagree": 0}, "on_each_pair's_order": {"agree": 18, "disagree": 1, "too_close_to_tell": 2}, "mean_difference": -0.129, "mean_absolute_difference_as_percent_of_the_mean_size": 11.8, "mean_absolute_difference_in_changes_between_members_as_percent_of_their_mean_size": 23.4}, "HSE06, relaxed against r²SCAN": {"on_each_member's_sign": {"agree": 7, "disagree": 0}, "on_each_pair's_order": {"agree": 18, "disagree": 0, "too_close_to_tell": 3}, "mean_difference": -0.0671, "mean_absolute_difference_as_percent_of_the_mean_size": 5.8, "mean_absolute_difference_in_changes_between_members_as_percent_of_their_mean_size": 9.5}}}]}